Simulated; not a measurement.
{"material": "NiAl(110) on CaTiO₃(100) (orthorhombic perovskite structure)", "family": "metal films on oxides and halides", "design": {"metal": "NiAl(110)", "substrate": "CaTiO3(100)"}, "interface": "NiAl(110) on CaTiO₃(100) (orthorhombic perovskite structure)", "metal_structure": "caesium chloride", "model": "A clean film on a clean face, at 0 K. It is strained to a common cell with at least six of its atoms to a layer, and never to a smaller one or a multiple of that, even where the two lattices match, so it usually meets the face at many different sites. The work of adhesion is the work to part them, or twice the metal's surface energy if that is less. The contact angle follows from it by the Young–Dupré equation.", "method": "r²SCAN+rVV10 with PAW at 450 eV, in the DFT code. The learned potential PET-MAD searched for the face's reconstruction and the film's placing, and DFT relaxed the lowest that it found, with the ceramic's lower half held and the film's outer layers rigid. There is no dipole correction. Each material's crystal and surface energy, and an insulator's band edges, were calculated once beforehand, and aren't among this design's timed runs.", "check_against_measurements": {"summary": "The work of adhesion was compared with published wetting, mostly read at second hand (Harding 1970, Ogino 1973, Li 1992, Gladkikh 2015, and others). Nearly all is of liquid drops, whose works were divided by 0.78, the median ratio of the liquids' measured tensions to the calculated surface energies. On 46 pairs, changes were 0.73 J/m² off, against 0.84 for predicting none, but changes of substrate alone were no better than predicting none, and Fe, Co and Ni on silica came out about 1 J/m² too low. So the least change is supported only for a change of metal. A single contact angle, fitted to all pairs, does better, at 0.60. Pairs that reacted in the laboratory were left out, though some are allowed here, such as Ti on MgO. The angle was not scored, and the height and the barrier are unchecked. Three pairs that were found later, on Y₂O₃ and BaTiO₃, were missed by 0.4 to 0.6 J/m², and leave those figures nearly as they are. Only 16 of the listed crystals were compared, so the rest are unchecked, as are films of Sb, Bi and compounds.", "properties": {"work of adhesion": {"bar": "missed, with an error in a change of 0.73 J/m² where at most 0.45 was allowed, and 73% of signs right where 80% were needed", "least_change_taken_as_resolved": "0.8 J/m²"}}, "failed": {"a work of adhesion's change between two substrates": "an error in a change of 0.68 J/m², against a bar of 0.45 and 0.60 for predicting no change"}}, "warnings": ["A barrier below about 1 eV may be no barrier at all, since r²SCAN's Fermi level stops near its own conduction edge, which lies up to 0.8 eV below HSE06's.", "There is no Hubbard U, and no spin unless the metal is a magnet, so electrons that pass to the oxide's cations are poorly described.", "The film is perfectly ordered, and none of its elements is let gather at a face. Its contact angle is only formal."], "work_of_adhesion_J_per_m2": 0.95, "work_to_part_J_per_m2": 0.95, "work_to_part_before_sides_relax_J_per_m2": 1.57, "work_to_part_by_PET_MAD_J_per_m2": 0.59, "given_back_as_sides_relax_J_per_m2": {"film": 0.22, "ceramic": 0.4}, "contact_angle_degrees": 122, "metal_surface_energy_J_per_m2": 2.0, "ceramic_surface_energy_mean_of_both_faces_J_per_m2": 1.37, "first_layer_above_highest_ceramic_atom_angstrom": 1.97, "first_layer_to_nearest_ceramic_atom": {"Al–O": {"least_angstrom": 1.83, "mean_angstrom": 2.55, "film_atoms": 11, "film_atoms_near_the_least": 5, "near_means_within_angstrom": 0.35}, "Al–Ca": {"least_angstrom": 3.07, "mean_angstrom": 3.45, "film_atoms": 11, "film_atoms_near_the_least": 5, "near_means_within_angstrom": 0.35}, "Al–Ti": {"least_angstrom": 3.08, "mean_angstrom": 3.57, "film_atoms": 11, "film_atoms_near_the_least": 4, "near_means_within_angstrom": 0.35}, "Ni–O": {"least_angstrom": 2.0, "mean_angstrom": 2.9, "film_atoms": 11, "film_atoms_near_the_least": 2, "near_means_within_angstrom": 0.35}, "Ni–Ca": {"least_angstrom": 3.03, "mean_angstrom": 3.64, "film_atoms": 11, "film_atoms_near_the_least": 2, "near_means_within_angstrom": 0.35}, "Ni–Ti": {"least_angstrom": 3.23, "mean_angstrom": 3.75, "film_atoms": 11, "film_atoms_near_the_least": 5, "near_means_within_angstrom": 0.35}}, "in_the_top_angstrom_of_a_cell_of_the_bare_face": "4 O, 1 Ca and 2 Ti", "area_angstrom2": 122.1, "film_principal_strains": [-0.0167, -0.0221], "angle_as_laid_between_film_shortest_in_plane_bond_and_face_shortest_repeat_degrees": 25.4, "k_mesh": [3, 2, 1], "electron_barrier_with_HSE06_edges_eV": 0.09, "ceramic_HSE06_gap_on_its_mesh_eV": 3.94, "barrier_range_over_the_middle_atoms_eV": 0.55, "barrier_definition": "The bulk's HSE06 conduction edge, lined up on the electrostatic potential at the slab's middle atoms, less the slab's r²SCAN+rVV10 Fermi level. The range is the span of those atoms' line-ups. That span is between single sites of a thin, relaxed slab, and isn't the mean's error. In 173 test designs the innermost atoms alone moved the mean by at most about 0.25 eV.", "bulk_HSE06_and_r2SCAN_edges_seconds_on_16_CPUs": 83, "crystals": ["CaTiO₃ is indexed in Pnma, with a = 5.435 Å, b = 7.608 Å, c = 5.350 Å, as DFT relaxed it. It started from the Crystallography Open Database's entry 1567488, which PET-MAD relaxed first.", "NiAl is indexed in Pm-3m, with a = 2.857 Å, as DFT relaxed it. It started from the Crystallography Open Database's entry 9008802, which PET-MAD relaxed first."], "structure_relaxed_by_PET_MAD": {"cell_angstrom": [[-7.608, 5.35, 0.0], [-7.608, -10.701, 0.0], [0.0, 0.0, 29.368]], "elements": ["O", "O", "O", "O", "O", "O", "Ca", "Ca", "Ca", "O", "O", "O", "Ti", "Ti", "Ti", "Ti", "Ti", "Ti", "O", "O", "O", "Ca", "Ca", "Ca", "O", "O", "O", "O", "O", "O", "O", "O", "O", "O", "O", "O", "Ca", "Ca", "Ca", "O", "O", "O", "Ti", "Ti", "Ti", "Ti", "Ti", "Ti", "O", "O", "O", "Ca", "Ca", "Ca", "O", "O", "O", "O", "O", "O", "O", "O", "O", "O", "O", "O", "Ca", "Ca", "Ca", "O", "O", "O", "Ti", "Ti", "Ti", "Ti", "Ti", "Ti", "O", "O", "O", "Ca", "Ca", "Ca", "O", "O", "O", "O", "O", "O", "O", "O", "O", "O", "O", "O", "Ca", "Ca", "Ca", "O", "O", "O", "Ti", "Ti", "Ti", "Ti", "Ti", "Ti", "O", "O", "O", "Ca", "Ca", "Ca", "O", "O", "O", "O", "O", "O", "Al", "Al", "Al", "Al", "Al", "Al", "Al", "Al", "Al", "Al", "Al", "Ni", "Ni", "Ni", "Ni", "Ni", "Ni", "Ni", "Ni", "Ni", "Ni", "Ni", "Al", "Al", "Al", "Al", "Al", "Al", "Al", "Al", "Al", "Al", "Al", "Ni", "Ni", "Ni", "Ni", "Ni", "Ni", "Ni", "Ni", "Ni", "Ni", "Ni", "Al", "Al", "Al", "Al", "Al", "Al", "Al", "Al", "Al", "Al", "Al", "Ni", "Ni", "Ni", "Ni", "Ni", "Ni", "Ni", "Ni", "Ni", "Ni", "Ni", "Al", "Al", "Al", "Al", "Al", "Al", "Al", "Al", "Al", "Al", "Al", "Ni", "Ni", "Ni", "Ni", "Ni", "Ni", "Ni", "Ni", "Ni", "Ni", "Ni"], "positions_angstrom": [[-11.515, -3.624, 5.5], [-3.908, 1.726, 5.5], [-3.908, -3.624, 5.5], [-7.503, -8.975, 5.5], [-7.503, 1.726, 5.5], [-7.503, -3.624, 5.5], [-9.509, -2.67, 6.242], [-9.509, -8.02, 6.242], [-1.901, -2.67, 6.242], [-5.705, -5.714, 6.15], [-13.313, -5.714, 6.15], [-5.705, -0.363, 6.15], [-7.523, -5.093, 6.456], [-7.523, -10.444, 6.456], [-7.523, 0.257, 6.456], [-11.495, -5.093, 6.456], [-3.887, 0.257, 6.456], [-3.887, -5.093, 6.456], [-9.509, -5.229, 6.401], [-1.902, 0.121, 6.401], [-9.509, 0.121, 6.401], [-5.705, -7.927, 6.592], [-5.705, 2.774, 6.592], [-5.705, -2.576, 6.592], [-11.18, -1.61, 7.515], [-11.18, -6.961, 7.515], [-3.572, -1.61, 7.515], [-7.838, -1.61, 7.515], [-7.838, -6.961, 7.515], [-7.838, 3.74, 7.515], [-11.704, -4.29, 8.074], [-4.096, 1.06, 8.074], [-4.096, -4.29, 8.074], [-7.314, -9.641, 8.074], [-7.314, 1.06, 8.074], [-7.314, -4.29, 8.074], [-9.51, -0.012, 8.905], [-9.51, -5.363, 8.905], [-1.902, -0.012, 8.905], [-5.706, -7.611, 9.055], [-5.706, 3.09, 9.055], [-5.706, -2.26, 9.055], [-7.613, -2.542, 9.106], [-7.613, -7.893, 9.106], [-7.613, 2.808, 9.106], [-11.406, -2.542, 9.106], [-11.406, -7.893, 9.106], [-3.799, -2.542, 9.106], [-9.509, -3.068, 9.19], [-9.509, -8.418, 9.19], [-9.509, 2.283, 9.19], [-13.313, -5.256, 9.478], [-5.706, 0.095, 9.478], [-5.706, -5.256, 9.478], [-11.104, -1.117, 10.292], [-11.104, -6.468, 10.292], [-3.496, -1.117, 10.292], [-7.916, -1.117, 10.292], [-7.916, -6.468, 10.292], [-7.916, 4.233, 10.292], [-11.694, -3.807, 10.806], [-4.084, 1.551, 10.817], [-4.079, -3.783, 10.842], [-7.333, -9.162, 10.806], [-7.328, 1.559, 10.826], [-7.321, -3.788, 10.817], [-9.496, -2.598, 11.534], [-9.52, -8.003, 11.544], [-1.892, -2.608, 11.549], [-5.698, -5.72, 11.836], [-13.313, -5.774, 11.812], [-5.705, -0.419, 11.814], [-7.606, -5.237, 11.92], [-7.604, -10.647, 11.914], [-7.59, 0.113, 11.972], [-11.413, -5.296, 11.897], [-3.822, 0.09, 11.938], [-3.798, -5.235, 11.943], [-9.5, -4.954, 12.031], [-1.9, 0.353, 12.024], [-9.518, 0.387, 12.07], [-13.324, -2.642, 11.987], [-5.711, 2.647, 12.14], [-5.708, -2.672, 12.127], [-11.103, -1.652, 12.965], [-11.12, -7.022, 12.939], [-3.451, -1.713, 13.064], [-7.886, -1.674, 12.984], [-7.913, -7.001, 12.949], [-7.948, 3.665, 13.05], [-11.646, -4.404, 13.599], [-4.107, 0.97, 13.564], [-4.032, -4.37, 13.689], [-7.324, -9.749, 13.576], [-7.372, 0.996, 13.604], [-7.326, -4.355, 13.626], [-9.592, -0.005, 14.503], [-9.473, -5.368, 14.426], [-1.866, -0.046, 14.402], [-5.722, -7.802, 14.388], [-5.694, 2.915, 14.536], [-5.689, -2.382, 14.559], [-7.714, -2.564, 14.54], [-7.676, -8.01, 14.417], [-7.593, 2.832, 14.668], [-11.366, -2.664, 14.42], [-11.287, -7.928, 14.518], [-3.81, -2.56, 14.631], [-9.5, -3.12, 14.699], [-9.502, -8.534, 14.617], [-9.474, 2.191, 15.22], [-13.244, -5.416, 14.926], [-5.71, 0.003, 15.006], [-5.752, -5.524, 14.922], [-11.277, -1.361, 15.748], [-11.135, -6.506, 15.602], [-3.543, -1.011, 15.659], [-7.847, -1.043, 15.649], [-7.924, -6.66, 15.692], [-7.772, 4.333, 15.662], [-18.934, -12.802, 17.453], [-14.816, -4.127, 17.75], [-13.441, -6.584, 17.86], [-16.921, -8.588, 17.139], [-20.342, -10.409, 17.891], [-23.735, -12.372, 17.405], [-18.358, -6.065, 17.428], [-21.632, -8.038, 17.757], [-17.601, -15.242, 17.767], [-19.679, -3.642, 17.754], [-15.495, -11.02, 17.374], [-16.49, -13.154, 17.937], [-20.02, -15.019, 17.799], [-11.002, -6.766, 17.607], [-14.511, -8.826, 17.784], [-17.89, -10.631, 17.945], [-21.331, -12.646, 17.931], [-15.866, -6.391, 17.657], [-19.238, -8.323, 17.902], [-22.77, -10.128, 17.857], [-17.232, -3.865, 17.81], [-20.735, -5.798, 17.974], [-17.211, -11.914, 19.819], [-20.684, -13.866, 19.83], [-19.287, -16.294, 19.763], [-15.173, -7.535, 19.761], [-18.591, -9.469, 19.872], [-22.069, -11.413, 19.814], [-16.532, -5.118, 19.739], [-19.969, -7.05, 19.83], [-23.443, -8.998, 19.85], [-17.932, -2.65, 19.745], [-13.78, -9.938, 19.85], [-18.279, -14.095, 19.836], [-14.118, -5.338, 19.849], [-12.733, -7.782, 19.846], [-16.176, -9.721, 19.795], [-19.61, -11.689, 19.816], [-23.123, -13.596, 19.795], [-17.548, -7.294, 19.63], [-21.022, -9.22, 19.911], [-24.476, -11.2, 19.732], [-18.942, -4.866, 19.801], [-14.809, -12.13, 19.792], [-18.949, -12.881, 21.848], [-14.799, -4.125, 21.848], [-13.416, -6.557, 21.848], [-16.874, -8.503, 21.848], [-20.332, -10.448, 21.848], [-23.79, -12.394, 21.848], [-18.257, -6.071, 21.848], [-21.715, -8.017, 21.848], [-17.565, -15.313, 21.848], [-19.64, -3.639, 21.848], [-15.49, -10.935, 21.848], [-16.528, -13.124, 21.848], [-19.986, -15.069, 21.848], [-10.995, -6.8, 21.848], [-14.453, -8.746, 21.848], [-17.911, -10.692, 21.848], [-21.369, -12.637, 21.848], [-15.836, -6.314, 21.848], [-19.294, -8.26, 21.848], [-22.752, -10.205, 21.848], [-17.22, -3.882, 21.848], [-20.678, -5.828, 21.848], [-17.22, -11.908, 23.868], [-20.678, -13.853, 23.868], [-19.294, -16.285, 23.868], [-15.145, -7.53, 23.868], [-18.603, -9.476, 23.868], [-22.061, -11.421, 23.868], [-16.528, -5.098, 23.868], [-19.986, -7.044, 23.868], [-23.444, -8.989, 23.868], [-17.911, -2.666, 23.868], [-13.761, -9.962, 23.868], [-18.257, -14.097, 23.868], [-14.107, -5.341, 23.868], [-12.724, -7.773, 23.868], [-16.182, -9.719, 23.868], [-19.64, -11.665, 23.868], [-23.098, -13.61, 23.868], [-17.565, -7.287, 23.868], [-21.023, -9.232, 23.868], [-24.482, -11.178, 23.868], [-18.949, -4.855, 23.868], [-14.799, -12.151, 23.868]]}, "structure_relaxed_by_DFT": {"cell_angstrom": [[-7.608, 5.35, 0.0], [-7.608, -10.701, 0.0], [0.0, 0.0, 29.368]], "elements": ["O", "O", "O", "O", "O", "O", "Ca", "Ca", "Ca", "O", "O", "O", "Ti", "Ti", "Ti", "Ti", "Ti", "Ti", "O", "O", "O", "Ca", "Ca", "Ca", "O", "O", "O", "O", "O", "O", "O", "O", "O", "O", "O", "O", "Ca", "Ca", "Ca", "O", "O", "O", "Ti", "Ti", "Ti", "Ti", "Ti", "Ti", "O", "O", "O", "Ca", "Ca", "Ca", "O", "O", "O", "O", "O", "O", "O", "O", "O", "O", "O", "O", "Ca", "Ca", "Ca", "O", "O", "O", "Ti", "Ti", "Ti", "Ti", "Ti", "Ti", "O", "O", "O", "Ca", "Ca", "Ca", "O", "O", "O", "O", "O", "O", "O", "O", "O", "O", "O", "O", "Ca", "Ca", "Ca", "O", "O", "O", "Ti", "Ti", "Ti", "Ti", "Ti", "Ti", "O", "O", "O", "Ca", "Ca", "Ca", "O", "O", "O", "O", "O", "O", "Al", "Al", "Al", "Al", "Al", "Al", "Al", "Al", "Al", "Al", "Al", "Ni", "Ni", "Ni", "Ni", "Ni", "Ni", "Ni", "Ni", "Ni", "Ni", "Ni", "Al", "Al", "Al", "Al", "Al", "Al", "Al", "Al", "Al", "Al", "Al", "Ni", "Ni", "Ni", "Ni", "Ni", "Ni", "Ni", "Ni", "Ni", "Ni", "Ni", "Al", "Al", "Al", "Al", "Al", "Al", "Al", "Al", "Al", "Al", "Al", "Ni", "Ni", "Ni", "Ni", "Ni", "Ni", "Ni", "Ni", "Ni", "Ni", "Ni", "Al", "Al", "Al", "Al", "Al", "Al", "Al", "Al", "Al", "Al", "Al", "Ni", "Ni", "Ni", "Ni", "Ni", "Ni", "Ni", "Ni", "Ni", "Ni", "Ni"], "positions_angstrom": [[-11.515, -3.624, 5.5], [-3.908, 1.726, 5.5], [-3.908, -3.624, 5.5], [-7.503, -8.975, 5.5], [-7.503, 1.726, 5.5], [-7.503, -3.624, 5.5], [-9.509, -2.67, 6.242], [-9.509, -8.02, 6.242], [-1.901, -2.67, 6.242], [-5.705, -5.714, 6.15], [-13.313, -5.714, 6.15], [-5.705, -0.363, 6.15], [-7.523, -5.093, 6.456], [-7.523, -10.444, 6.456], [-7.523, 0.257, 6.456], [-11.495, -5.093, 6.456], [-3.887, 0.257, 6.456], [-3.887, -5.093, 6.456], [-9.509, -5.229, 6.401], [-1.902, 0.121, 6.401], [-9.509, 0.121, 6.401], [-5.705, -7.927, 6.592], [-5.705, 2.774, 6.592], [-5.705, -2.576, 6.592], [-11.18, -1.61, 7.515], [-11.18, -6.961, 7.515], [-3.572, -1.61, 7.515], [-7.838, -1.61, 7.515], [-7.838, -6.961, 7.515], [-7.838, 3.74, 7.515], [-11.704, -4.29, 8.074], [-4.096, 1.06, 8.074], [-4.096, -4.29, 8.074], [-7.314, -9.641, 8.074], [-7.314, 1.06, 8.074], [-7.314, -4.29, 8.074], [-9.51, -0.012, 8.905], [-9.51, -5.363, 8.905], [-1.902, -0.012, 8.905], [-5.706, -7.611, 9.055], [-5.706, 3.09, 9.055], [-5.706, -2.26, 9.055], [-7.613, -2.542, 9.106], [-7.613, -7.893, 9.106], [-7.613, 2.808, 9.106], [-11.406, -2.542, 9.106], [-11.406, -7.893, 9.106], [-3.799, -2.542, 9.106], [-9.509, -3.068, 9.19], [-9.509, -8.418, 9.19], [-9.509, 2.283, 9.19], [-13.313, -5.256, 9.478], [-5.706, 0.095, 9.478], [-5.706, -5.256, 9.478], [-11.104, -1.117, 10.292], [-11.104, -6.468, 10.292], [-3.496, -1.117, 10.292], [-7.916, -1.117, 10.292], [-7.916, -6.468, 10.292], [-7.916, 4.233, 10.292], [-11.705, -3.802, 10.778], [-4.091, 1.554, 10.8], [-4.082, -3.778, 10.815], [-7.332, -9.158, 10.789], [-7.318, 1.562, 10.804], [-7.317, -3.78, 10.792], [-9.492, -2.603, 11.542], [-9.524, -8.011, 11.557], [-1.888, -2.604, 11.542], [-5.697, -5.7, 11.841], [-13.32, -5.772, 11.81], [-5.705, -0.419, 11.813], [-7.609, -5.24, 11.909], [-7.594, -10.653, 11.918], [-7.59, 0.112, 11.969], [-11.412, -5.3, 11.893], [-3.818, 0.092, 11.938], [-3.795, -5.235, 11.933], [-9.504, -4.936, 12.01], [-1.906, 0.36, 12.009], [-9.512, 0.404, 12.051], [-13.327, -2.635, 11.97], [-5.708, 2.644, 12.149], [-5.712, -2.678, 12.13], [-11.106, -1.639, 12.94], [-11.134, -7.012, 12.932], [-3.45, -1.709, 13.044], [-7.88, -1.657, 12.973], [-7.914, -6.986, 12.923], [-7.948, 3.667, 13.034], [-11.659, -4.388, 13.587], [-4.116, 0.982, 13.557], [-4.019, -4.356, 13.686], [-7.326, -9.743, 13.578], [-7.368, 1.014, 13.596], [-7.326, -4.33, 13.615], [-9.592, -0.021, 14.483], [-9.475, -5.345, 14.389], [-1.862, -0.036, 14.382], [-5.733, -7.767, 14.346], [-5.694, 2.939, 14.531], [-5.678, -2.371, 14.539], [-7.712, -2.559, 14.539], [-7.672, -7.991, 14.405], [-7.592, 2.828, 14.658], [-11.388, -2.651, 14.4], [-11.289, -7.921, 14.533], [-3.799, -2.565, 14.61], [-9.501, -3.081, 14.641], [-9.506, -8.516, 14.546], [-9.464, 2.179, 15.222], [-13.244, -5.419, 14.905], [-5.704, -0.022, 14.963], [-5.759, -5.503, 14.885], [-11.291, -1.368, 15.728], [-11.114, -6.457, 15.559], [-3.522, -1.016, 15.637], [-7.824, -1.006, 15.627], [-7.958, -6.639, 15.656], [-7.782, 4.338, 15.629], [-18.926, -12.795, 17.431], [-14.814, -4.112, 17.713], [-13.431, -6.582, 17.846], [-16.912, -8.587, 17.136], [-20.352, -10.411, 17.86], [-23.708, -12.36, 17.382], [-18.378, -6.064, 17.407], [-21.63, -8.038, 17.725], [-17.616, -15.236, 17.733], [-19.675, -3.645, 17.706], [-15.499, -11.022, 17.362], [-16.488, -13.172, 17.919], [-20.036, -15.011, 17.803], [-10.994, -6.757, 17.534], [-14.499, -8.824, 17.791], [-17.888, -10.625, 17.931], [-21.324, -12.64, 17.916], [-15.868, -6.383, 17.605], [-19.241, -8.339, 17.882], [-22.785, -10.115, 17.852], [-17.229, -3.869, 17.78], [-20.745, -5.793, 17.959], [-17.208, -11.912, 19.778], [-20.686, -13.862, 19.805], [-19.282, -16.299, 19.724], [-15.173, -7.523, 19.724], [-18.595, -9.465, 19.846], [-22.07, -11.411, 19.778], [-16.534, -5.12, 19.695], [-19.956, -7.047, 19.786], [-23.447, -8.996, 19.834], [-17.936, -2.644, 19.691], [-13.781, -9.937, 19.823], [-18.279, -14.09, 19.8], [-14.12, -5.331, 19.809], [-12.741, -7.786, 19.815], [-16.18, -9.712, 19.759], [-19.603, -11.692, 19.779], [-23.127, -13.591, 19.758], [-17.54, -7.301, 19.546], [-21.026, -9.213, 19.88], [-24.476, -11.202, 19.675], [-18.943, -4.862, 19.769], [-14.81, -12.125, 19.757], [-18.947, -12.876, 21.813], [-14.798, -4.121, 21.813], [-13.414, -6.553, 21.813], [-16.872, -8.499, 21.813], [-20.33, -10.444, 21.813], [-23.789, -12.39, 21.813], [-18.256, -6.067, 21.813], [-21.714, -8.012, 21.813], [-17.564, -15.308, 21.813], [-19.639, -3.635, 21.813], [-15.489, -10.931, 21.813], [-16.527, -13.12, 21.813], [-19.985, -15.065, 21.813], [-10.994, -6.796, 21.813], [-14.452, -8.742, 21.813], [-17.91, -10.688, 21.813], [-21.368, -12.633, 21.813], [-15.835, -6.31, 21.813], [-19.293, -8.256, 21.813], [-22.751, -10.201, 21.813], [-17.218, -3.878, 21.813], [-20.676, -5.823, 21.813], [-17.218, -11.904, 23.833], [-20.676, -13.849, 23.833], [-19.293, -16.281, 23.833], [-15.143, -7.526, 23.833], [-18.601, -9.472, 23.833], [-22.06, -11.417, 23.833], [-16.527, -5.094, 23.833], [-19.985, -7.04, 23.833], [-23.443, -8.985, 23.833], [-17.91, -2.662, 23.833], [-13.76, -9.958, 23.833], [-18.256, -14.092, 23.833], [-14.106, -5.337, 23.833], [-12.723, -7.769, 23.833], [-16.181, -9.715, 23.833], [-19.639, -11.66, 23.833], [-23.097, -13.606, 23.833], [-17.564, -7.283, 23.833], [-21.022, -9.228, 23.833], [-24.48, -11.174, 23.833], [-18.947, -4.851, 23.833], [-14.798, -12.147, 23.833]]}, "run_times": ["search of a film's placings with PET-MAD (208 atoms): 202 s on 16 vCPUs (AMD EPYC).", "r²SCAN+rVV10 relaxation of a slab, 5 runs (88 to 208 atoms): 97 to 979 s each on 16 vCPUs (AMD EPYC).", "r²SCAN+rVV10 levels of a slab (208 atoms): 237 s on 16 vCPUs (AMD EPYC)."]}